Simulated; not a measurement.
{"formula": "C9H10HoNO9", "space_group": "P-1", "property": "relaxed structure and formation energy", "method": {"name": "r²SCAN+rVV10", "program": "our DFT code", "known_error": "On molecular and organic crystals with hydrogen in our tests, none with a Hubbard U, it put 14 formation energies 0.1 eV per atom below their measured enthalpies, and made volumes 5% too small, on average. Its competing phases and elements may have used one too. Put on one zero, their energies agreed within 0.13 meV per atom in nine of ten, but about one magnetic run in fifty ended in another state."}, "notes": ["The hull is built from a list of measured and predicted phases of these elements, in the same method. Most of those were relaxed by a learned potential and then loosely by DFT, which in a few left the potential's cell as it was.", "The formation energy leaves out zero-point energy, which matters with so much hydrogen, and in our tests those of compounds rich in N–H bonds lay 0.06 to 0.19 eV per atom below their measured enthalpies.", "An organic compound can lie far above the hull and still keep, since its bonds change only over high barriers.", "The groups are judged by their atoms' distances, and leave out bonds to metals.", "A label such as H1 counts that element's sites, in the structure's order.", "Our list of phases has no other structure of this formula, so none was compared.", "Ho is calculated as trivalent, with its 4f electrons held in the core, so their moment and levels are left out. Its PAW file is pslibrary's, regenerated with an added f projector that was set by agreement with VASP.", "Holding 4f in the core leaves false steps in formation energy from one lanthanide to the next. In our tests against measurement, and relative to La₂O₃, the sesquioxides in plain r²SCAN are bound too weakly by 0.4 eV for each Pr, 0.25 for Nd and 0.1 for Sm, and too strongly by up to 0.1 for Tb to Er and 0.2 for Tm. Gd's and Lu's, with 4f in the valence, are 0.15 and 0.2 too weak on that scale. The steps are smaller in alloys. The energy above the hull mostly cancels these steps. A frozen 4f shell overstates the lanthanides' contraction. In our r²SCAN tests against measured cells, insulators' volumes were typically 2% too large with Pr or Nd and 1 to 2% too small with Dy to Tm, against 0.5% too large with Y, La or Lu.", "The gap in r²SCAN+rVV10 is usually too narrow, but the 4f levels that are left out, above all Pr's and Tb's, can really lie inside a wide gap, and make the real one narrower still."], "structure": {"cell": {"a": 7.155, "b": 8.399, "c": 10.31, "alpha": 106.22, "beta": 98.81, "gamma": 94.37}, "sites": [["N", "2i", 0.1751, 0.0456, 0.4164], ["H", "2i", 0.0248, 0.6405, 0.6343], ["H", "2i", 0.0317, 0.7373, 0.2618], ["H", "2i", 0.1041, 0.0446, 0.3218], ["H", "2i", 0.1627, 0.501, 0.6127], ["H", "2i", 0.1779, 0.6351, 0.3599], ["H", "2i", 0.2757, 0.7379, 0.2525], ["H", "2i", 0.3381, 0.3197, 0.727], ["H", "2i", 0.3403, 0.7879, 0.5881], ["H", "2i", 0.4188, 0.453, 0.1011], ["H", "2i", 0.4013, 0.3455, 0.198], ["Ho", "2i", 0.2613, 0.7424, 0.9075], ["C", "2i", 0.0319, -0.0011, 0.0743], ["C", "2i", 0.0884, 0.4622, 0.0245], ["C", "2i", 0.1733, 0.7433, 0.3216], ["C", "2i", 0.2133, 0.1999, 0.5141], ["C", "2i", 0.2203, 0.8997, 0.4385], ["C", "2i", 0.3042, 0.2015, 0.6469], ["C", "2i", 0.3072, 0.9026, 0.5674], ["C", "2i", 0.3475, 0.0552, 0.6724], ["C", "2i", 0.4361, 0.0574, 0.8153], ["O", "2i", 0.0544, 0.9199, 0.8365], ["O", "2i", 0.066, 0.3591, 0.0886], ["O", "2i", 0.1357, 0.6023, 0.6805], ["O", "2i", 0.1651, 0.3273, 0.4817], ["O", "2i", 0.1651, 0.9166, 0.096], ["O", "2i", 0.2432, 0.5137, -0.0043], ["O", "2i", 0.4464, 0.918, 0.8382], ["O", "2i", 0.5049, 0.5876, 0.8292], ["O", "2i", 0.4948, 0.1966, 0.902]], "relaxed_in": "r²SCAN+rVV10", "before_relaxation": {"source": "a measured one from the Crystallography Open Database", "space_group": "P-1", "cell": {"a": 7.429, "b": 8.609, "c": 10.713, "alpha": 106.55, "beta": 102.33, "gamma": 94.42}, "sites": [["N", "2i", 0.1772, 0.0526, 0.4233], ["H", "2i", 0.0299, 0.635, 0.6414], ["H", "2i", 0.057, 0.7527, 0.2685], ["H", "2i", 0.1251, 0.0522, 0.3413], ["H", "2i", 0.1401, 0.5156, 0.6381], ["H", "2i", 0.1907, 0.6641, 0.35], ["H", "2i", 0.2687, 0.767, 0.2687], ["H", "2i", 0.3147, 0.2929, 0.7274], ["H", "2i", 0.3264, 0.8096, 0.5839], ["H", "2i", 0.4495, 0.4415, 0.105], ["H", "2i", 0.4807, 0.3697, 0.2061], ["Ho", "2i", 0.2505, 0.7439, 0.915], ["C", "2i", 0.0427, 0.0062, 0.0727], ["C", "2i", 0.086, 0.4648, 0.025], ["C", "2i", 0.181, 0.7598, 0.3215], ["C", "2i", 0.208, 0.1979, 0.5235], ["C", "2i", 0.2211, 0.9065, 0.4401], ["C", "2i", 0.2901, 0.1969, 0.6554], ["C", "2i", 0.2977, 0.9068, 0.5683], ["C", "2i", 0.3331, 0.0509, 0.6755], ["C", "2i", 0.4182, 0.0518, 0.8168], ["O", "2i", 0.0331, 0.912, 0.8392], ["O", "2i", 0.0666, 0.3575, 0.0803], ["O", "2i", 0.1145, 0.6012, 0.688], ["O", "2i", 0.1605, 0.3258, 0.4951], ["O", "2i", 0.178, 0.9314, 0.0967], ["O", "2i", 0.2352, 0.5214, 0.0053], ["O", "2i", 0.414, 0.9158, 0.8389], ["O", "2i", 0.4691, 0.5808, 0.8377], ["O", "2i", 0.4924, 0.1871, 0.9023]]}}, "values": {"formation_energy_eV_per_atom": -0.984, "energy_above_hull_meV_per_atom": 114, "band_gap_eV": 2.94, "gap_is_direct": false, "least_direct_gap_eV": 2.96, "density_g_per_cm3": 2.51, "volume_Å3_per_atom": 9.72, "magnetic_order_without_4f_moments": "none", "covalent_groups_of_non_metals_per_formula_unit": {"C7H6NO3": 1, "H2O": 2, "C2O4": 1}, "dimensions_of_bonding": 2, "is_polar": false, "nearest_neighbours_Å": {"H–O": 0.97, "N–H": 1.03, "H–C": 1.08, "C–O": 1.24, "N–C": 1.36, "C–C": 1.37, "Ho–O": 2.24}, "neighbours": {"N": "1 H at 1.03 Å and 2 C at 1.36 and 1.38 Å (C–N–C 125°)", "H1": "1 O at 0.98 Å, facing 1 O at 1.76 Å (O–H···O 167°)", "H2, H5, H6, H7 and H8": "1 C at 1.08 to 1.09 Å", "H3": "1 N at 1.03 Å, facing 1 O at 1.95 Å (N–H···O 168°)", "H4 and H9": "1 O at 0.99 Å, facing 1 O at 1.69 to 1.73 Å (O–H···O 167 to 169°)", "H10": "1 O at 0.97 Å, facing 1 O at 2.51 Å (O–H···O 113°)", "Ho": "8 O at 2.24 to 2.44 Å [HoO₈ triangular dodecahedron]", "C1, C2 and C9": "2 O at 1.24 to 1.27 Å (125 to 127° apart) and 1 C at 1.51 to 1.54 Å", "C3": "3 H at 1.09 Å and 1 C at 1.49 Å", "C4": "1 O at 1.26 Å, 1 N at 1.38 Å and 1 C at 1.42 Å", "C5": "1 N at 1.36 Å and 2 C at 1.37 and 1.49 Å", "C6 and C7": "1 H at 1.08 Å and 2 C at 1.37 to 1.42 Å (C–C–C 119 to 120°)", "C8": "3 C (1 at 1.37, 1 at 1.40 and 1 at 1.51 Å)", "O1, O2, O5, O6, O7 and O9": "1 C at 1.24 to 1.27 Å and 1 Ho at 2.24 to 2.44 Å", "O3 and O8": "2 H at 0.97 to 0.99 Å (104 to 106° apart) and 1 Ho at 2.31 to 2.36 Å", "O4": "1 C at 1.26 Å"}, "lowest_mixture_of_other_formulas": [{"formula": "NH4HCO3", "space_group": "Pccn", "share_of_atoms": 0.333, "formation_energy_eV_per_atom": -0.965, "structure_is_from": "the Materials Project"}, {"formula": "Ho(CO3)(OH)", "space_group": "P2_12_12_1", "share_of_atoms": 0.233, "formation_energy_eV_per_atom": -2.414, "structure_is_by_analogy": true}, {"formula": "C", "share_of_atoms": 0.233}, {"formula": "H2O", "space_group": "R-3", "share_of_atoms": 0.2, "formation_energy_eV_per_atom": -1.067, "structure_is_from": "the Materials Project"}], "energy_above_that_mixture_meV_per_atom": 114}, "measured": ["Measured at an unlisted temperature: a = 7.429 Å, b = 8.609 Å, c = 10.713 Å, α = 106.55°, β = 102.33° and γ = 94.42° (Feng et al., CrystEngComm, 2014; COD 7213639). The relaxed volume is 8.1% smaller. In the measured cell, the relaxed fractional coordinates put the farthest atom 0.59 Å from its measured place."], "notes_on_the_results": {"notes": ["DFT reaches this structure both by itself and after a learned potential has taken the relaxation's first steps. No distortion of lower symmetry was looked for, except any that an order of spins or orbitals brings, so the crystal may be unstable against one.", "Its volume ends 8% smaller than in the measured structure from which it began. The calculation leaves out thermal and zero-point expansion.", "The strongest bonds, judged by their lengths, form layers, and the shortest contact between those is H–O at 1.76 Å. Between atoms other than H it is O–O at 2.72 Å.", "The formation energy is relative to N₂ molecules, H₂ molecules, hcp Ho (taken without spin, though weak 5d moments would lower it by about 20 meV per atom), graphite and O₂ molecules.", "No moments survive from a start with parallel spins.", "The band gap is indirect, from the zone-boundary point k = (0.5, −0.5, 0) to a point near k = (0.38, 0.04, −0.42). The least direct gap lies at the zone-boundary point k = (0.5, 0, −0.5). Here k is in the reciprocal axes of the conventional cell."]}, "run_times": {"relaxation_and_ground_state": ["The learned potential PET-OMat, first guess at the structure, which DFT may not use (60 atoms): 32 s on 4 vCPUs (AMD EPYC).", "Our DFT code, r²SCAN+rVV10 single point, 2 runs (60 atoms, 18 k-points, spin-polarised): 20 to 27 s each on 16 vCPUs (AMD EPYC).", "Our DFT code, r²SCAN+rVV10 relaxation, 5 runs (60 atoms): from 14 s (18 k-points, 2 steps) to 46 s (18 k-points, 13 steps) on 16 vCPUs (AMD EPYC), summing to 2.1 min.", "Our DFT code, r²SCAN+rVV10 single point with band energies, 2 runs (60 atoms, 18 k-points): 25 s (bands at 46 k-points) and 26 s (bands at 84 k-points) on 16 vCPUs (AMD EPYC).", "Together these used 63 vCPU-minutes."]}}